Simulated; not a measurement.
{"formula": "TlH2PO4", "space_group": "P2_1/c", "property": "orbital make-up of the electronic states", "method": {"name": "r²SCAN, with Löwdin's projections of the states", "program": "our DFT code", "known_error": "In our tests on 61 crystals, our DFT code and VASP agreed within 0.05 eV on a centre and 1 point on a share nine times in ten, but another choice of orbitals often changes a share by 10 to 60% of itself, and typically moves a centre by 0.1 eV, or by 0.3 for an early metal's d and 0.7 for a metal's p."}, "notes": ["Our DFT code projects the states on free atoms' orbitals, made orthogonal by Löwdin's method, and our own script averages over energy, so counts and shares are approximate.", "A shell's centre is the mean energy of the middle 80% of its filled states, over all its element's atoms, and its marks are the means around their 10% and 90% points. Its count includes its share of the bonds, so a formally empty shell has one too.", "What a shell has below the lowest energy that is counted, as in the 2s bands of N, O and F, is left out, so its count can be short.", "Energies are from the valence-band top, and states are counted down to −12 eV, or −17 for Tl 6s. A shell may have gaps between its marks, so its centre is a mean and needn't be a level. Weight in a distant band can pull a mark far out, and the centre too.", "The shares of the highest filled and the lowest empty state are means over any states that are degenerate with them. Those within 0.3 eV can differ, since a flatter band nearby can outweigh that state.", "The rest of the states lies in shells that aren't named, such as most elements' outer s, or in no orbital, as between the atoms.", "These states are calculated without spin–orbit coupling, which would split Tl 6p.", "The remaining notes are on the crystal's structure and ground state.", "The gap in r²SCAN is typically 20 to 30% too narrow, by our tests.", "With spin–orbit coupling a gap in r²SCAN is usually too narrow, so it needn't be nearer the real one than the gap without."], "caution": "The crystal's structure or ground state is in some doubt; see the notes after the results.", "structure": {"cell": {"a": 6.49, "b": 4.51, "c": 14.058, "beta": 92.95}, "sites": [["Tl", "4e", 0.231, 0.0166, 0.3712], ["H", "2a", 0, 0, 0], ["H", "2b", 0.5, 0, 0], ["H", "4e", 0.2634, 0.5264, 0.1827], ["P", "4e", 0.2642, 0.5155, 0.6207], ["O", "4e", 0.1182, 0.6589, 0.5438], ["O", "4e", 0.162, 0.2275, 0.1761], ["O", "4e", 0.3341, 0.7287, 0.192], ["O", "4e", 0.4599, 0.102, 0.0755]], "relaxed_in": "r²SCAN", "starting_structure": "a calculated one from the Materials Project"}, "values": {"filled_shells": {"Tl 6s": {"electrons_per_atom": 1.9, "centre_eV": -2.08, "lower_mark_eV": -4.6, "upper_mark_eV": -0.3}, "Tl 6p": {"electrons_per_atom": 0.4, "centre_eV": -2.83, "lower_mark_eV": -5.3, "upper_mark_eV": -0.9}, "H 1s": {"electrons_per_atom": 0.4, "centre_eV": -7.79, "lower_mark_eV": -9.5, "upper_mark_eV": -4.3}, "P 3p": {"electrons_per_atom": 1.1, "centre_eV": -5.35, "lower_mark_eV": -8.1, "upper_mark_eV": -2.8}, "O 2p": {"electrons_per_atom": 5.0, "centre_eV": -3.05, "lower_mark_eV": -7.5, "upper_mark_eV": -0.7}}, "shares_within_0.3_eV_of_the_valence_band_top_percent": {"O 2p": 64, "Tl 6s": 32, "Tl 6p": 1, "the rest": 2}, "shares_within_0.3_eV_of_the_conduction_band_bottom_percent": {"Tl 6p": 84, "O 2p": 5, "P 3p": 1, "Tl 6s": 1, "the rest": 9}, "shares_of_the_highest_filled_state_percent": {"O 2p": 63, "Tl 6s": 34, "Tl 6p": 1, "the rest": 2}, "shares_of_the_lowest_empty_state_percent": {"Tl 6p": 84, "O 2p": 4, "P 3p": 1, "Tl 6s": 1, "the rest": 10}}, "ground_state": {"method": "r²SCAN", "program": "our DFT code", "energy_above_hull_meV_per_atom": 6, "magnetic_order": "none"}, "notes_on_the_results": {"notes": ["The remaining notes are on the crystal's structure and ground state.", "The crystal lies 6 meV per atom above another structure of this formula, a measured one (COD 2103432) in space group P-1."]}, "run_times": {"this_property": ["Our DFT code, r²SCAN single point with density of states (32 atoms, 72 k-points, 432-point k-mesh for the density of states): 49 s on 16 vCPUs (AMD EPYC)."]}}